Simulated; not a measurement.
{"formula": "Tl3ThF7", "space_group": "Cmcm", "property": "relaxed structure and formation energy", "method": {"name": "r²SCAN", "program": "our DFT code", "known_error": "On oxides and halides in our tests, it missed measured formation enthalpies by 0.07 eV per atom and volumes by 1% on average. Its competing phases and elements may have used any of our builds. Put on one zero, their energies agreed within 0.13 meV per atom in nine of ten, but about one magnetic run in fifty ended in another state."}, "notes": ["The values with spin–orbit coupling rest on a further run, with no atom moved. All the others leave it out. In our tests on ThN and ThTe, the coupling raised the formation energy by 0.01 eV per atom in our DFT code, but by 0.06 and 0.03 in VASP.", "The hull is built from a list of measured and predicted phases of these elements, in the same method. Most of those were relaxed by a learned potential and then loosely by DFT, which in a few left the potential's cell as it was.", "In our tests the cohesive energies of Th to Cm missed by up to 1 eV per atom.", "Without spin–orbit coupling, which lowers free atoms of Tl, Pb, Bi and Po, the cohesive energy is too high.", "A label such as Tl1 counts that element's sites, in the structure's order.", "The formation energy is relative to hcp Tl, fcc Th and F₂ molecules.", "Thorium has no stable isotope, so this crystal is radioactive.", "Without spin–orbit coupling, the gap in r²SCAN of a halide of Tl or Pb is typically about 10% too narrow.", "With spin–orbit coupling a gap in r²SCAN is usually too narrow, so it needn't be nearer the real one than the gap without."], "caution": "Some of these results are doubtful; see the notes after them.", "values": {"formation_energy_eV_per_atom": -3.091, "energy_above_hull_meV_per_atom": 0, "cohesive_energy_eV_per_atom": 4.76, "band_gap_eV": 3.58, "gap_is_direct": true, "least_direct_gap_eV": 3.58, "density_g_per_cm3": 8.28, "volume_Å3_per_atom": 17.84, "magnetic_order": "none", "formation_energy_with_spin_orbit_eV_per_atom": -3.04, "band_gap_with_spin_orbit_eV": 3.38, "least_direct_gap_with_spin_orbit_eV": 3.38, "dimensions_of_bonding": 3, "is_polar": false, "nearest_neighbours_Å": {"Th–F": 2.27, "Tl–F": 2.42, "F–F": 2.45}, "neighbours": {"Tl1": "5 F at 2.42 to 2.81 Å", "Tl2": "9 F at 2.76 to 3.09 Å", "Tl3": "7 F at 2.65 to 3.07 Å [2 more F at 3.51 Å]", "Th": "9 F at 2.27 to 2.50 Å", "F1": "6 Tl (2 at 2.62 and 4 at 2.82 Å)", "F2": "1 F at 2.45 Å, 2 Th at 2.50 Å and 2 Tl at 2.89 Å", "F3, F5 and F7": "2 Th at 2.41 to 2.45 Å (116 to 124° apart) and 2 Tl at 2.76 to 3.09 Å", "F4": "6 Tl (2 at 2.42 and 4 at 2.98 Å, the nearest two 178° apart)", "F6 and F8": "1 Th at 2.27 to 2.31 Å and 3 Tl at 2.65 to 2.91 Å"}, "shortest_distances_of_other_pairs_Å": {"Tl–Tl": 3.64}, "lowest_mixture_of_other_formulas": [{"formula": "Tl2ThF6", "space_group": "P-62m", "share_of_atoms": 0.818, "formation_energy_eV_per_atom": -3.353, "structure_is_from": "Alexandria"}, {"formula": "TlF", "space_group": "Pbcm", "share_of_atoms": 0.182, "formation_energy_eV_per_atom": -1.882, "structure_is_from": "the Materials Project"}], "energy_above_that_mixture_meV_per_atom": -5}, "measured": ["Measured at 293 K, in space group P2_1/m: a = 9.793 Å, b = 8.464 Å, c = 10.712 Å and β = 117.20° (European Journal of Solid State and Inorganic Chemistry 32, 893, 1995; COD 4030735). The relaxed volume is 0.6% smaller. The relaxed crystal is more symmetric than the measured one: its cell's shape differs by strains of up to 0.6%, and its atoms are displaced by up to 0.07 Å.", "Measured on ThTl3F7 (P21/m): volume 17.95 Å³/atom (293 K, diffraction)."], "structure": {"cell": {"a": 9.713, "b": 19.079, "c": 8.471}, "sites": [["Tl", "8f", 0, 0.1365, 0.0351], ["Tl", "8g", 0.1888, 0.9839, 0.25], ["Tl", "8g", 0.2309, 0.7577, 0.25], ["Th", "8f", 0, 0.3919, 0.5007], ["F", "4a", 0, 0, 0], ["F", "4c", 0, 0.323, 0.25], ["F", "4c", 0, 0.4514, 0.25], ["F", "4c", 0, 0.8608, 0.25], ["F", "8e", 0.3676, 0, 0], ["F", "8f", 0, 0.2766, 0.5664], ["F", "8g", 0.1281, 0.6054, 0.25], ["F", "16h", 0.2262, 0.3652, 0.0582]], "relaxed_in": "r²SCAN", "before_relaxation": {"source": "a measured one from the Crystallography Open Database", "space_group": "P2_1/m", "cell": {"a": 9.793, "b": 8.464, "c": 10.712, "beta": 117.2}, "sites": [["Tl", "2e", 0.0096, 0.25, 0.4881], ["Tl", "2e", 0.2032, 0.25, 0.0291], ["Tl", "2e", 0.4782, 0.25, 0.4881], ["Tl", "2e", 0.8259, 0.25, 0.0293], ["Tl", "4f", 0.1375, 0.5325, 0.2754], ["Th", "4f", 0.3918, 0.0006, 0.7835], ["F", "2a", 0, 0, 0], ["F", "2e", 0.137, 0.25, 0.272], ["F", "2e", 0.274, 0.25, 0.793], ["F", "2e", 0.519, 0.25, 0.79], ["F", "2e", 0.552, 0.25, 0.1], ["F", "2e", 0.681, 0.25, 0.356], ["F", "4f", 0.14, 0.557, 0.727], ["F", "4f", 0.278, 0.064, 0.554], ["F", "4f", 0.37, 0.501, 0], ["F", "4f", 0.412, 0.057, 0.272]]}}, "notes_on_the_results": {"notes": ["DFT reaches this structure both by itself and after a learned potential has taken the relaxation's first steps. No distortion of lower symmetry was looked for, except any that an order of spins or orbitals brings, so the crystal may be unstable against one.", "The crystal's relaxation began in space group P2_1/m with 44 atoms in the primitive cell, and ended within 0.03 Å of the higher symmetry of space group Cmcm.", "Through its 5 F, Tl1 shares faces with 4 Tl, and corners with 4 Tl (Tl–F–Tl 91 to 180°) and 3 Th. Through its 9 F, Tl2 shares faces with 4 Tl and 2 Th, edges with 2 Tl and 2 Th, and corners with 7 Tl. Through its 7 F, Tl3 shares faces with 4 Tl, edges with 4 Th, and corners with 3 Tl. Through its 9 F, Th shares faces with 2 Tl, edges with 6 Tl and 3 Th, and corners with 3 Tl.", "Learned potentials relaxed some other structures of this formula and put them higher, and DFT didn't calculate them, so one may still be lower. The nearest is in space group Cm, and is estimated to lie about 35 meV per atom higher.", "The relaxed crystal is itself among the listed phases, one from the Materials Project, and the Materials Project or the COD lists a sample in its space group.", "No moments survive from a start with parallel spins.", "The band gap is direct, at Γ. The valence bands are as high at a point near k = (0.33, 0, 0), to within 0.01 eV. Here k is in the reciprocal axes of the conventional cell.", "Its band edges weren't searched for again with spin–orbit coupling, so its gap with that may be too wide."]}, "run_times": {"relaxation_and_ground_state": ["The learned potential PET-MAD, first guess at the structure, which DFT may not use (44 atoms): 13 s on 4 vCPUs (AMD EPYC).", "Our DFT code, r²SCAN single point, 2 runs (44 atoms, 16 k-points, spin-polarised): 15 to 18 s each on 16 vCPUs (AMD EPYC).", "Our DFT code, r²SCAN single point (44 atoms, 8 k-points): 21 s on 4 vCPUs (AMD EPYC).", "Our DFT code, r²SCAN relaxation, 4 runs (44 atoms): from 15 s (8 k-points, 6 steps) to 36 s (16 k-points, 9 steps) on 16 vCPUs (AMD EPYC), summing to 89 s.", "Our DFT code, r²SCAN single point with band energies, 2 runs (44 atoms, 16 k-points): 20 s (bands at 20 k-points) and 38 s (bands at 60 k-points) on 16 vCPUs (AMD EPYC).", "Our DFT code, r²SCAN+SOC single point with band energies (44 atoms, 8 k-points, bands at 12 k-points): 42 s on 16 vCPUs (AMD EPYC).", "Together these used 61 vCPU-minutes."]}}